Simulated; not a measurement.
{"material": "amorphous B₃₅Si₃₁C₂₅O₉ at 2.072 g/cm³", "family": "covalent amorphous films", "design": {"base": "B", "second": "O", "second_percent": 9, "third": "Si", "third_percent": 31, "fourth": "C", "fourth_percent": 25, "packing": 81}, "nominal_atomic_percent": {"B": 35.0, "C": 25.0, "O": 9.0, "Si": 31.0}, "method": "One cell of this glass, which learned potentials quenched from the melt and DFT then relaxed. One cell's values scatter about the glass's. Springs hindered gas molecules from forming while it was hot, and O from bonding to C or H. The density is an input. So fast a quench leaves far more dangling bonds than a real film has, and the composition may really crystallise or unmix. VASP then calculated the cells in r²SCAN+rVV10 at one k-point, without spin. A cell counts as relaxed if no force is over 0.15 eV/Å. A learned potential proposes how the ions follow a strain or a field, and directions in which it slides are pinned. That can leave one cell's modulus a fifth too high. The moduli are Voigt's averages, an upper bound. Neighbours are counted within 0.4 Å of the sum of their covalent radii but not across four-membered rings, and their means are over the atoms other than hydrogen. The mean bond length averages each kind of bond's median, and leaves out bonds to hydrogen. The formation energy is from the elements' crystals and molecules, whose runs had their own cutoff and k-meshes, with no correction. The electrons' responses are plain r²SCAN's. The spectrum is of independent electrons on a finer mesh, with the empty bands raised by HSE06's shift. The index is at 633 nm, from ε∞ in a finite field, with that spectrum's dispersion. A defect's absorption can pull a cell's index below √ε∞.", "check_against_measurements": {"summary": "Against measurements on deposited films, at their measured densities, this method's mean error, and its root-mean-square error in a change, were: Young's modulus 15% high and 31% (9 cases, and 4 with no value); index 31% high and 76% (10 cases, and 7 with no value); dielectric constant κ 4% low and 23% (13 cases, and 1 with no value). Over amorphous materials of all sorts, they were 1% high and 2% for 50 bond lengths, and 1% high and 13% for 53 coordination numbers. The index did no better than predicting no change. No formation energy or thermal conductivity was compared.", "properties": {"Young's modulus": {"bar": "missed, with an error in a change of 31%, against a bar of 22% and 143% for predicting no change", "least_change_taken_as_resolved": "37%"}, "dielectric constant κ": {"bar": "missed, with an error in a change of 23%, against a bar of 15% and 40% for predicting no change", "least_change_taken_as_resolved": "27%"}, "mean bond length": {"bar": "missed, with an error in a change of 2.7% among films, against a bar of 2% and 22% for predicting no change", "least_change_taken_as_resolved": "4%"}, "mean coordination number": {"bar": "missed, with an error in a change of 13% (15% among films), against a bar of 10% and 69% for predicting no change", "least_change_taken_as_resolved": "17%"}}, "failed": {"refractive index": "an error in a change of 76%, against a bar of 3.5% and 18% for predicting no change"}}, "atoms_in_the_cell": {"B": 34, "C": 24, "O": 9, "Si": 30}, "density_g_per_cm3": 2.072, "youngs_modulus_gpa": 131.558, "mean_coordination": 3.649, "mean_bond_length_angstrom": 1.843, "formation_energy_ev_per_atom": -0.029, "pressure_gpa": -4.322, "bulk_modulus_gpa": 80.408, "shear_modulus_gpa": 53.596, "hse06_gap_between_levels_at_gamma_ev": 0.457, "failures": ["It gave no response to a field. Its gap in r²SCAN is under 0.25 eV, which is too narrow for a finite field."], "structure_from_the_learned_potential": {"cubic_cell_side_angstrom": 10.959, "positions_angstrom": {"B": [[7.83, 9.498, 2.438], [2.653, 6.762, 5.069], [1.951, 10.582, 10.106], [8.891, 10.513, 4.543], [2.063, 9.604, 8.651], [3.002, 3.637, 7.897], [3.779, 3.088, 9.409], [4.777, 1.879, 3.709], [1.898, 8.218, 7.868], [0.194, 2.788, 3.137], [4.49, 7.068, 4.822], [8.188, 10.504, 0.1], [6.479, 3.628, 10.07], [6.441, 5.43, 6.086], [7.559, 3.515, 7.693], [10.273, 9.298, 0.786], [1.017, 6.636, 5.602], [9.018, 2.931, 9.51], [8.252, 1.113, 6.663], [8.087, 5.356, 0.395], [10.832, 5.739, 4.898], [3.228, 0.968, 9.571], [3.433, 6.019, 3.814], [7.906, 3.421, 5.177], [0.732, 7.29, 7.137], [5.432, 8.197, 6.173], [5.15, 10.813, 5.555], [1.633, 9.117, 10.869], [10.82, 9.715, 3.233], [4.897, 6.636, 3.251], [4.797, 1.677, 9.499], [7.365, 1.063, 8.946], [2.045, 7.832, 6.21], [0.906, 6.932, 1.367]], "C": [[7.579, 2.839, 9.159], [3.107, 10.663, 8.717], [6.029, 6.305, 2.28], [5.494, 6.737, 6.09], [4.952, 9.589, 6.398], [5.757, 0.984, 8.406], [6.768, 5.152, 10.517], [7.077, 4.723, 4.789], [7.646, 2.562, 6.437], [8.13, 3.775, 2.267], [2.429, 3.804, 9.389], [10.374, 2.999, 9.856], [8.765, 4.151, 1.123], [0.579, 2.863, 1.732], [7.345, 5.083, 7.408], [0.506, 5.54, 0.22], [0.452, 8.26, 0.405], [5.271, 1.159, 5.033], [8.874, 6.63, 0.963], [4.957, 3.279, 2.935], [10.011, 5.248, 3.75], [1.9, 1.168, 10.396], [3.665, 5.301, 0.743], [5.079, 2.961, 10.376]], "O": [[7.905, 10.093, 3.68], [10.211, 10.133, 4.376], [7.568, 0.341, 10.192], [1.169, 9.441, 3.183], [8.265, 0.572, 7.897], [10.01, 9.595, 2.114], [8.624, 0.347, 5.59], [9.441, 9.881, 10.825], [7.564, 10.212, 1.313]], "Si": [[6.472, 4.434, 3.01], [7.667, 7.369, 2.354], [4.522, 6.007, 7.638], [5.799, 1.988, 6.675], [1.37, 2.975, 6.884], [10.303, 6.118, 2.153], [8.855, 5.967, 6.787], [4.406, 3.869, 6.497], [9.322, 3.398, 3.711], [2.874, 6.569, 1.917], [3.382, 8.769, 0.949], [4.098, 3.455, 1.087], [5.378, 6.138, 0.484], [10.333, 6.93, 10.606], [3.085, 7.195, 9.097], [10.549, 3.81, 0.529], [3.008, 1.081, 3.117], [2.79, 9.775, 3.102], [6.501, 5.923, 8.847], [2.123, 2.036, 1.146], [1.707, 2.548, 4.496], [3.612, 4.035, 4.204], [10.102, 7.141, 8.236], [4.87, 10.266, 8.295], [0.201, 5.128, 6.899], [8.422, 6.125, 4.408], [3.455, 8.86, 5.191], [2.273, 5.36, 10.395], [1.037, 2.472, 9.259], [4.946, 8.295, 10.152]]}}, "structure_relaxed_by_dft": {"cubic_cell_side_angstrom": 10.959, "positions_angstrom": {"B": [[7.795, 9.466, 2.427], [2.683, 6.835, 5.058], [1.952, 10.592, 10.066], [8.906, 10.494, 4.532], [2.14, 9.637, 8.483], [2.92, 3.446, 7.939], [3.709, 3.026, 9.443], [4.77, 1.892, 3.701], [1.959, 8.199, 7.84], [0.17, 2.777, 3.132], [4.5, 7.073, 4.828], [8.193, 10.519, 0.084], [6.447, 3.651, 10.04], [6.546, 5.468, 6.047], [7.574, 3.52, 7.659], [10.303, 9.333, 0.765], [1.027, 6.597, 5.634], [8.955, 2.954, 9.518], [8.246, 1.097, 6.647], [8.078, 5.336, 0.39], [10.81, 5.733, 4.938], [3.206, 1.064, 9.532], [3.426, 6.027, 3.837], [7.925, 3.401, 5.159], [0.756, 7.237, 7.218], [5.412, 8.171, 6.096], [5.101, 10.835, 5.584], [1.651, 9.163, 10.912], [10.849, 9.701, 3.226], [4.886, 6.711, 3.209], [4.793, 1.675, 9.519], [7.341, 1.089, 8.94], [2.001, 7.845, 6.181], [0.916, 6.961, 1.403]], "C": [[7.533, 2.839, 9.134], [3.049, 10.74, 8.712], [6.026, 6.308, 2.263], [5.539, 6.714, 6.071], [4.92, 9.565, 6.39], [5.727, 0.991, 8.398], [6.777, 5.156, 10.499], [7.111, 4.733, 4.772], [7.635, 2.548, 6.415], [8.081, 3.76, 2.263], [2.35, 3.771, 9.415], [10.312, 3.031, 9.881], [8.733, 4.145, 1.127], [0.589, 2.868, 1.717], [7.407, 5.075, 7.385], [0.49, 5.56, 0.252], [0.496, 8.264, 0.411], [5.213, 1.16, 5.025], [8.883, 6.603, 0.952], [4.924, 3.305, 2.955], [10.012, 5.204, 3.777], [1.872, 1.158, 10.394], [3.667, 5.305, 0.721], [5.059, 2.986, 10.365]], "O": [[7.926, 10.058, 3.665], [10.234, 10.109, 4.371], [7.562, 0.369, 10.196], [1.2, 9.387, 3.186], [8.24, 0.566, 7.888], [10.064, 9.634, 2.09], [8.628, 0.33, 5.573], [9.459, 9.906, 10.806], [7.58, 10.199, 1.302]], "Si": [[6.452, 4.445, 3.013], [7.674, 7.35, 2.318], [4.672, 5.961, 7.678], [5.797, 1.983, 6.674], [1.297, 2.887, 6.905], [10.337, 6.064, 2.152], [8.875, 6.017, 6.749], [4.333, 3.838, 6.605], [9.305, 3.394, 3.68], [2.905, 6.59, 1.904], [3.426, 8.811, 1.013], [4.114, 3.454, 1.083], [5.386, 6.121, 0.46], [10.321, 6.96, 10.619], [3.117, 7.083, 9.018], [10.535, 3.833, 0.55], [2.986, 1.109, 3.148], [2.797, 9.818, 3.129], [6.679, 6.066, 8.841], [2.126, 2.033, 1.142], [1.652, 2.569, 4.502], [3.592, 4.05, 4.255], [10.052, 7.179, 8.256], [4.849, 10.254, 8.306], [0.197, 5.124, 6.978], [8.42, 6.141, 4.37], [3.448, 8.85, 5.199], [2.261, 5.339, 10.395], [0.959, 2.456, 9.295], [4.91, 8.256, 10.14]]}}, "run_times": ["melt and quenches on learned NEPs in LAMMPS, and an anneal on PET-MAD-S 1.6, 6 runs (97 to 103 atoms): 2,668 to 4,630 s each on 4 vCPUs (AMD EPYC, Intel Xeon).", "r²SCAN+rVV10 relaxation in VASP, 6 runs (97 to 103 atoms): 407 to 1,862 s each on 16 vCPUs (AMD EPYC).", "r²SCAN response to a field in VASP, with no result, 2 runs: 69 to 73 s each on 16 vCPUs (AMD EPYC).", "r²SCAN+rVV10 elastic constants in VASP, 6 runs (97 to 103 atoms): 636 to 1,806 s each on 16 vCPUs (AMD EPYC, Intel Xeon).", "HSE06 levels in VASP, 4 runs (97 to 103 atoms): 55 to 183 s each on 16 vCPUs (AMD EPYC, Intel Xeon).", "r²SCAN optical spectrum in VASP, 4 runs (97 to 103 atoms): 426 to 584 s each on 16 vCPUs (AMD EPYC, Intel Xeon).", "r²SCAN response to a field in VASP, 2 runs (97 to 103 atoms): 1,617 to 1,803 s each on 16 vCPUs (AMD EPYC).", "r²SCAN response to a field in VASP (again, by damped steps, as the Born charges had missed their sum rule), 2 runs (97 to 103 atoms): 3,603 to 6,299 s each on 16 vCPUs (Intel Xeon).", "r²SCAN+rVV10 force constants in VASP, 2 runs (97 to 103 atoms): 731 to 811 s each on 16 vCPUs (AMD EPYC)."]}